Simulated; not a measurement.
{"formula": "Cs2LiAl3F12", "space_group": "R-3m", "property": "point defect", "of": {"defect": "interstitial H"}, "method": {"name": "r²SCAN supercell at one k-point, searched from several starting structures in PBEsol, relaxed in VASP, given its energies by single points in our DFT code, corrected for its size, and set against HSE06's band edges", "program": "VASP 6.6.1 for the supercells' structures, with our DFT code for their energies, our DFT code for the band edges and the permittivity, and pydefect 0.10.1 for the correction", "known_error": "Hydrogen's levels were 0.07 eV from measured ones on average in eight semiconductors, though in wide gaps it came out deep where a shallow state is also seen; formation energies were 0.5 eV off for Schottky and Frenkel pairs, nearly all in halides, and a like calculation of neutral oxygen vacancies was 0.8 eV off. All those tests but the oxygen vacancies' had VASP's energies for the supercells, and not our DFT code's. The cells weren't relaxed again in our DFT code, which would usually change the energies only slightly."}, "notes": ["Charges from +1 to −1 were calculated, in a supercell of 72 atoms whose images lie 9.9 Å apart. There, at one mean-value k-point, away from Γ, VASP relaxed twelve defect structures with PBEsol, and then, with r²SCAN, the best at each charge that the defect held. A relaxation stops, often at its first step in the second functional, once it is predicted to gain under 4 meV more in the first or 8 meV in the second, and that gain is counted. One that runs out of steps may have up to 50 meV left. The size correction (after Kumagai and Oba) uses a static permittivity of 5.5 to 8.2 by axis.", "Only its likeliest places were calculated, so a lower one may have been missed. Only the nearest neighbours are listed, so longer bonds may be left out. HSE06 often makes so wide a gap too narrow, by a few tenths of an eV or, in the widest, by over 2 eV, so levels may lie further from one edge or both than is given, and one just inside the true gap may be missed. The edges' error also passes into the formation energies of charged states, and of those with a shallow or localised carrier.", "The remaining notes are on the crystal's structure and ground state.", "The gap of a halide in r²SCAN is typically 25 to 35% too narrow, by our tests."], "values": {"host_band_gap_eV": 9.62, "stable_charges": [1, -1], "transition_levels": [{"charges": "+1/-1", "above_valence_band_eV": 6.72, "below_conduction_band_eV": 2.9}], "formation_energy_with_fermi_level_at_valence_band_top_eV": {"+1": -3.56, "0": 3.74, "-1": 9.88}, "formation_energy_with_fermi_level_in_mid_gap_eV": 1.25, "growth_for_these_energies": {"favours_the_defect": "most", "chemical_potentials_from_elements_at_0_K_eV": {"H": -0.71}, "in_equilibrium_with": ["H₂ gas at 1000 K and 1 bar"]}}, "structure": {"cell": {"a": 6.974, "c": 17.488}, "sites": [["Cs", "6c", 0, 0, 0.373], ["Li", "3a", 0, 0, 0], ["Al", "9d", 0.5, 0, 0.5], ["F", "18h", 0.1255, 0.8745, 0.1821], ["F", "18h", 0.1385, 0.8615, 0.9317]], "relaxed_in": "r²SCAN", "starting_structure": "a measured one from the Crystallography Open Database"}, "ground_state": {"method": "r²SCAN", "program": "our DFT code", "energy_above_hull_meV_per_atom": 0, "magnetic_order": "none"}, "notes_on_the_results": {"notes": ["Aligned by the mean electrostatic potential, HSE06's valence-band top lies 1.13 eV below r²SCAN's, and its conduction-band bottom 0.17 eV above r²SCAN's, whose gap is 8.31 eV with the supercell's settings. Unless it is said below, a deep level stays put while those edges move, so its depth changes by that edge's shift.", "The formation energies and levels are from single points in our DFT code with r²SCAN, at the same k-point, on the structures that VASP relaxed: the perfect cell's and the defect's at charges of +1, 0 and −1. The elements' energies are our DFT code's too, as the chemical potentials are. The structures, the spins and the orbitals that decide which states count are VASP's. So are r²SCAN's own gap and band edges above.", "The level (+1/−1) takes more than one electron at once (negative U), and there the charge 0 lies 0.58 eV higher.", "At a charge of +1, it has 2 F at 1.14 Å. At a charge of −1, it has 3 Al at 1.85 to 1.88 Å and 3 F at 2.07 Å.", "H₂ is taken as no richer than at 1000 K and 1 bar, and all else is at 0 K. Steam and hydrogen's other gaseous compounds are counted only as solids at 0 K, so in a crystal that hydrogen reduces easily the true formation energy is higher. With the Fermi level less than 3.56 eV above the valence-band top its energy is below zero, so it would form until it had pushed the Fermi level back."]}, "run_times": {"this_property": ["Our DFT code, r²SCAN single point (18 atoms, 50 k-points): 7 s on 4 vCPUs (AMD EPYC).", "Our DFT code, HSE06 single point with band energies (18 atoms, 3×3×3 k-mesh, bands at 1 k-point): 25 s on 16 vCPUs (AMD EPYC).", "Our DFT code, r²SCAN single point with band energies (18 atoms, 108 k-points, bands at 4 k-points): 10 s on 4 vCPUs (AMD EPYC).", "Our DFT code, r²SCAN DFPT Γ-point phonons, permittivity and Born charges with their ground state (18 atoms, 50 k-points, further k-points of its own for the field's response): 27 s on 16 vCPUs (AMD EPYC).", "pydefect, finite-size charge corrections, 12 runs: 2 to 3 s each on 4 vCPUs, summing to 29 s.", "Our DFT code, r²SCAN single point, 4 runs (1 k-point): from 15 s (72 atoms) to 29 s (73 atoms, spin-polarised) on 4 vCPUs (Intel Xeon), summing to 76 s.", "Its runs, timed or not, include those on the perfect crystal, and any on an element, but not those behind its hull of competing phases."]}}